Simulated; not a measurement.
{"series": "Ions by the loss of X from GaF2X, in the gas", "what_changes": "the ligand X", "about": "These values are gathered from the members' own records, and the series may have further members that aren't given here. A pair of members is compared in the methods that have both. The methods disagree on it if two put it in opposite orders, each by more than any stated margin, and it's otherwise too close to tell if one is within that margin. Signs are counted likewise. A percentage is null where the mean size is within the margin. Agreement between methods doesn't show that they're right.", "quantities": [{"quantity": "the threshold at 0 K of dissociative attachment, with the electron on what is lost, in eV", "methods_and_checks": ["A threshold is the least energy that an electron has to bring for the parts at rest, with no barrier or resonance calculated, and a negative one means that the step gives out energy. Single points in PySCF, in a triple-zeta basis with diffuse functions (quadruple zeta for CCSD(T)), on ωB97X-D3(BJ) structures, with a shared spin–orbit shift and, unless the value is vertical, zero-point energy. A member may never have been made. Each ion has the lowest form that any start reached. Other isomers weren't searched for, and may lie lower. Thresholds of attachment aren't checked against measurements."], "members": [{"member": "e⁻ + GaHF2 → GaF2 + H⁻ (X = H)", "ωB97M-V": 2.62, "PBE0-D3(BJ)": 2.66, "r²SCAN-D4": 2.6, "B2GP-PLYP-D3(BJ)": 2.82, "CCSD(T)": 2.74}, {"member": "e⁻ + GaMeF2 → GaF2 + CH3⁻ (X = Me)", "ωB97M-V": 3.26, "PBE0-D3(BJ)": 3.3, "r²SCAN-D4": 3.2, "B2GP-PLYP-D3(BJ)": 3.33, "CCSD(T)": 3.32}, {"member": "e⁻ + GaF3 → GaF2 + F⁻ (X = F)", "ωB97M-V": 1.74, "PBE0-D3(BJ)": 1.73, "r²SCAN-D4": 1.75, "B2GP-PLYP-D3(BJ)": 1.78, "CCSD(T)": 1.91}, {"member": "e⁻ + GaF2Cl → GaF2 + Cl⁻ (X = Cl)", "ωB97M-V": 0.51, "PBE0-D3(BJ)": 0.53, "r²SCAN-D4": 0.49, "B2GP-PLYP-D3(BJ)": 0.58, "CCSD(T)": 0.65}, {"member": "e⁻ + GaF2Br → GaF2 + Br⁻ (X = Br)", "ωB97M-V": 0.23, "PBE0-D3(BJ)": 0.26, "r²SCAN-D4": 0.22, "B2GP-PLYP-D3(BJ)": 0.32, "CCSD(T)": 0.34}, {"member": "e⁻ + GaF2I → GaF2 + I⁻ (X = I)", "ωB97M-V": -0.1, "PBE0-D3(BJ)": -0.05, "r²SCAN-D4": -0.1, "B2GP-PLYP-D3(BJ)": 0.05, "CCSD(T)": 0.01}, {"member": "e⁻ + GaF2(NH2) → GaF2 + NH2⁻ (X = NH2, amido)", "ωB97M-V": 3.02, "PBE0-D3(BJ)": 3.04, "r²SCAN-D4": 2.94, "B2GP-PLYP-D3(BJ)": 3.07, "CCSD(T)": 3.09}, {"member": "e⁻ + GaF2(OH) → GaF2 + OH⁻ (X = OH, hydroxo)", "ωB97M-V": 2.47, "PBE0-D3(BJ)": 2.48, "r²SCAN-D4": 2.45, "B2GP-PLYP-D3(BJ)": 2.51, "CCSD(T)": 2.58}], "agreement": {"margin": 0.05, "all methods": {"on_each_member's_sign": {"agree": 7, "disagree": 0, "too_close_to_tell": 1}, "on_each_pair's_order": {"agree": 28, "disagree": 0}}, "PBE0-D3(BJ) against ωB97M-V": {"on_each_member's_sign": {"agree": 7, "disagree": 0, "too_close_to_tell": 1}, "on_each_pair's_order": {"agree": 28, "disagree": 0}, "mean_difference": 0.025, "mean_absolute_difference_as_percent_of_the_mean_size": 1.6, "mean_absolute_difference_in_changes_between_members_as_percent_of_their_mean_size": 1.4}, "r²SCAN-D4 against ωB97M-V": {"on_each_member's_sign": {"agree": 8, "disagree": 0}, "on_each_pair's_order": {"agree": 28, "disagree": 0}, "mean_difference": -0.025, "mean_absolute_difference_as_percent_of_the_mean_size": 1.6, "mean_absolute_difference_in_changes_between_members_as_percent_of_their_mean_size": 2.2}, "B2GP-PLYP-D3(BJ) against ωB97M-V": {"on_each_member's_sign": {"agree": 7, "disagree": 0, "too_close_to_tell": 1}, "on_each_pair's_order": {"agree": 28, "disagree": 0}, "mean_difference": 0.0887, "mean_absolute_difference_as_percent_of_the_mean_size": 5.1, "mean_absolute_difference_in_changes_between_members_as_percent_of_their_mean_size": 4.0}, "CCSD(T) against ωB97M-V": {"on_each_member's_sign": {"agree": 7, "disagree": 0, "too_close_to_tell": 1}, "on_each_pair's_order": {"agree": 28, "disagree": 0}, "mean_difference": 0.111, "mean_absolute_difference_as_percent_of_the_mean_size": 6.4, "mean_absolute_difference_in_changes_between_members_as_percent_of_their_mean_size": 2.6}}}, {"quantity": "the threshold at 0 K of dissociative ionisation, in eV", "methods_and_checks": ["A threshold is the least energy that an electron has to bring for the parts at rest, with no barrier or resonance calculated, and a negative one means that the step gives out energy. Single points in PySCF, in a triple-zeta basis with diffuse functions (quadruple zeta for CCSD(T)), on ωB97X-D3(BJ) structures, with a shared spin–orbit shift and, unless the value is vertical, zero-point energy. A member may never have been made. Each ion has the lowest form that any start reached. Other isomers weren't searched for, and may lie lower. The check that follows covers only the members that are marked as within it. On 16 measured thresholds of dissociative ionisation (of halomethanes, three hydrides and three carbonyls), ωB97M-V is off by a mean of 0.25 eV (2.1%), which passes the limit of 3% that was set beforehand, as do its trends."], "members": [{"member": "e⁻ + GaHF2 → GaF2⁺ + H + 2 e⁻ (X = H)", "ωB97M-V": 12.64, "PBE0-D3(BJ)": 12.55, "r²SCAN-D4": 12.66, "B2GP-PLYP-D3(BJ)": 12.57, "CCSD(T)": 12.69}, {"member": "e⁻ + GaMeF2 → GaF2⁺ + CH3 + 2 e⁻ (X = Me)", "ωB97M-V": 12.58, "PBE0-D3(BJ)": 12.53, "r²SCAN-D4": 12.45, "B2GP-PLYP-D3(BJ)": 12.51, "CCSD(T)": 12.6}, {"member": "e⁻ + GaF3 → GaF2⁺ + F + 2 e⁻ (X = F)", "ωB97M-V": 14.33, "PBE0-D3(BJ)": 14.25, "r²SCAN-D4": 14.42, "B2GP-PLYP-D3(BJ)": 14.37, "CCSD(T)": 14.48}, {"member": "e⁻ + GaF2Cl → GaF2⁺ + Cl + 2 e⁻ (X = Cl)", "ωB97M-V": 13.35, "PBE0-D3(BJ)": 13.35, "r²SCAN-D4": 13.45, "B2GP-PLYP-D3(BJ)": 13.32, "CCSD(T)": 13.4}, {"member": "e⁻ + GaF2Br → GaF2⁺ + Br + 2 e⁻ (X = Br)", "ωB97M-V": 12.72, "PBE0-D3(BJ)": 12.82, "r²SCAN-D4": 12.93, "B2GP-PLYP-D3(BJ)": 12.79, "CCSD(T)": 12.83}, {"member": "e⁻ + GaF2I → GaF2⁺ + I + 2 e⁻ (X = I)", "ωB97M-V": 12.09, "PBE0-D3(BJ)": 12.22, "r²SCAN-D4": 12.29, "B2GP-PLYP-D3(BJ)": 12.2, "CCSD(T)": 12.18}, {"member": "e⁻ + GaF2(NH2) → GaF2⁺ + NH2 + 2 e⁻ (X = NH2, amido)", "ωB97M-V": 12.95, "PBE0-D3(BJ)": 12.88, "r²SCAN-D4": 12.86, "B2GP-PLYP-D3(BJ)": 12.95, "CCSD(T)": 13.05}, {"member": "e⁻ + GaF2(OH) → GaF2⁺ + OH + 2 e⁻ (X = OH, hydroxo)", "ωB97M-V": 13.43, "PBE0-D3(BJ)": 13.36, "r²SCAN-D4": 13.45, "B2GP-PLYP-D3(BJ)": 13.48, "CCSD(T)": 13.59}], "agreement": {"margin": 0.05, "all methods": {"on_each_member's_sign": {"agree": 8, "disagree": 0}, "on_each_pair's_order": {"agree": 25, "disagree": 1, "too_close_to_tell": 2}}, "PBE0-D3(BJ) against ωB97M-V": {"on_each_member's_sign": {"agree": 8, "disagree": 0}, "on_each_pair's_order": {"agree": 26, "disagree": 0, "too_close_to_tell": 2}, "mean_difference": -0.0162, "mean_absolute_difference_as_percent_of_the_mean_size": 0.6, "mean_absolute_difference_in_changes_between_members_as_percent_of_their_mean_size": 12.0}, "r²SCAN-D4 against ωB97M-V": {"on_each_member's_sign": {"agree": 8, "disagree": 0}, "on_each_pair's_order": {"agree": 26, "disagree": 1, "too_close_to_tell": 1}, "mean_difference": 0.0525, "mean_absolute_difference_as_percent_of_the_mean_size": 0.8, "mean_absolute_difference_in_changes_between_members_as_percent_of_their_mean_size": 18.6}, "B2GP-PLYP-D3(BJ) against ωB97M-V": {"on_each_member's_sign": {"agree": 8, "disagree": 0}, "on_each_pair's_order": {"agree": 28, "disagree": 0}, "mean_difference": 0.0125, "mean_absolute_difference_as_percent_of_the_mean_size": 0.4, "mean_absolute_difference_in_changes_between_members_as_percent_of_their_mean_size": 10.0}, "CCSD(T) against ωB97M-V": {"on_each_member's_sign": {"agree": 8, "disagree": 0}, "on_each_pair's_order": {"agree": 28, "disagree": 0}, "mean_difference": 0.0913, "mean_absolute_difference_as_percent_of_the_mean_size": 0.7, "mean_absolute_difference_in_changes_between_members_as_percent_of_their_mean_size": 7.5}}}, {"quantity": "the threshold at 0 K of dissociative attachment, with the electron on what remains, in eV", "methods_and_checks": ["A threshold is the least energy that an electron has to bring for the parts at rest, with no barrier or resonance calculated, and a negative one means that the step gives out energy. Single points in PySCF, in a triple-zeta basis with diffuse functions (quadruple zeta for CCSD(T)), on ωB97X-D3(BJ) structures, with a shared spin–orbit shift and, unless the value is vertical, zero-point energy. A member may never have been made. Each ion has the lowest form that any start reached. Other isomers weren't searched for, and may lie lower. Thresholds of attachment aren't checked against measurements."], "members": [{"member": "e⁻ + GaHF2 → GaF2⁻ + H (X = H)", "ωB97M-V": 0.45, "PBE0-D3(BJ)": 0.46, "r²SCAN-D4": 0.51, "B2GP-PLYP-D3(BJ)": 0.5, "CCSD(T)": 0.56}, {"member": "e⁻ + GaMeF2 → GaF2⁻ + CH3 (X = Me)", "ωB97M-V": 0.39, "PBE0-D3(BJ)": 0.44, "r²SCAN-D4": 0.3, "B2GP-PLYP-D3(BJ)": 0.44, "CCSD(T)": 0.47}, {"member": "e⁻ + GaF3 → GaF2⁻ + F (X = F)", "ωB97M-V": 2.14, "PBE0-D3(BJ)": 2.16, "r²SCAN-D4": 2.27, "B2GP-PLYP-D3(BJ)": 2.3, "CCSD(T)": 2.35}, {"member": "e⁻ + GaF2Cl → GaF2⁻ + Cl (X = Cl)", "ωB97M-V": 1.16, "PBE0-D3(BJ)": 1.26, "r²SCAN-D4": 1.3, "B2GP-PLYP-D3(BJ)": 1.25, "CCSD(T)": 1.27}, {"member": "e⁻ + GaF2Br → GaF2⁻ + Br (X = Br)", "ωB97M-V": 0.53, "PBE0-D3(BJ)": 0.73, "r²SCAN-D4": 0.78, "B2GP-PLYP-D3(BJ)": 0.72, "CCSD(T)": 0.7}, {"member": "e⁻ + GaF2I → GaF2⁻ + I (X = I)", "ωB97M-V": -0.1, "PBE0-D3(BJ)": 0.13, "r²SCAN-D4": 0.14, "B2GP-PLYP-D3(BJ)": 0.13, "CCSD(T)": 0.05}, {"member": "e⁻ + GaF2(NH2) → GaF2⁻ + NH2 (X = NH2, amido)", "ωB97M-V": 0.76, "PBE0-D3(BJ)": 0.79, "r²SCAN-D4": 0.72, "B2GP-PLYP-D3(BJ)": 0.88, "CCSD(T)": 0.91}, {"member": "e⁻ + GaF2(OH) → GaF2⁻ + OH (X = OH, hydroxo)", "ωB97M-V": 1.24, "PBE0-D3(BJ)": 1.27, "r²SCAN-D4": 1.3, "B2GP-PLYP-D3(BJ)": 1.41, "CCSD(T)": 1.45}], "agreement": {"margin": 0.05, "all methods": {"on_each_member's_sign": {"agree": 7, "disagree": 1}, "on_each_pair's_order": {"agree": 25, "disagree": 1, "too_close_to_tell": 2}}, "PBE0-D3(BJ) against ωB97M-V": {"on_each_member's_sign": {"agree": 7, "disagree": 1}, "on_each_pair's_order": {"agree": 26, "disagree": 0, "too_close_to_tell": 2}, "mean_difference": 0.0838, "mean_absolute_difference_as_percent_of_the_mean_size": 9.9, "mean_absolute_difference_in_changes_between_members_as_percent_of_their_mean_size": 12.0}, "r²SCAN-D4 against ωB97M-V": {"on_each_member's_sign": {"agree": 7, "disagree": 1}, "on_each_pair's_order": {"agree": 26, "disagree": 1, "too_close_to_tell": 1}, "mean_difference": 0.0938, "mean_absolute_difference_as_percent_of_the_mean_size": 14.9, "mean_absolute_difference_in_changes_between_members_as_percent_of_their_mean_size": 18.3}, "B2GP-PLYP-D3(BJ) against ωB97M-V": {"on_each_member's_sign": {"agree": 7, "disagree": 1}, "on_each_pair's_order": {"agree": 28, "disagree": 0}, "mean_difference": 0.132, "mean_absolute_difference_as_percent_of_the_mean_size": 15.7, "mean_absolute_difference_in_changes_between_members_as_percent_of_their_mean_size": 10.0}, "CCSD(T) against ωB97M-V": {"on_each_member's_sign": {"agree": 7, "disagree": 0, "too_close_to_tell": 1}, "on_each_pair's_order": {"agree": 28, "disagree": 0}, "mean_difference": 0.149, "mean_absolute_difference_as_percent_of_the_mean_size": 17.6, "mean_absolute_difference_in_changes_between_members_as_percent_of_their_mean_size": 7.1}}}]}